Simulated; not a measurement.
{"formula": "GeAsS", "space_group": "Pnna", "property": "point defect", "of": {"defect": "Cl on S's site"}, "method": {"name": "HSE06 supercell at one k-point, with the atoms held where r²SCAN+rVV10 left them after a search in PBEsol, and corrected for its size", "program": "VASP 6.6.1, with our DFT code for the band gap and the permittivities, and pydefect 0.10.1 for the correction", "known_error": "Twenty donors' levels were 0.13 eV from measured ones on average, but the eight deeper than 0.1 eV were 0.3 off and the worst 1.2."}, "notes": ["Charges from +1 to −1 were calculated, in a supercell of 48 atoms whose images lie 10.0 Å apart. There, at one mean-value k-point, away from Γ, VASP relaxed ten defect structures with PBEsol, and then, with r²SCAN+rVV10, the best at each charge that the defect held. A relaxation stops, often at its first step in the second functional, once it is predicted to gain under 4 meV more in the first or 8 meV in the second, and that gain is counted. One that runs out of steps may have up to 50 meV left. The size correction (after Kumagai and Oba) uses a static permittivity of 6.8 to 12.2 by axis.", "Only the nearest neighbours are listed, so longer bonds may be left out.", "The remaining notes are on the crystal's structure and ground state.", "The gap in r²SCAN+rVV10 is typically 20 to 30% too narrow, by our tests."], "caution": "Some of these results are doubtful; see the notes after them.", "structure": {"cell": {"a": 4.981, "b": 10.004, "c": 11.635}, "sites": [["Ge", "4c", 0.25, 0, 0.2373], ["Ge", "4d", 0.6909, 0.25, 0.25], ["As", "8e", 0.0814, 0.5897, 0.8751], ["S", "8e", 0.0743, 0.651, 0.3811]], "relaxed_in": "r²SCAN+rVV10", "starting_structure": "a guess, made by putting other elements into another crystal's structure, and relaxing or resizing it with learned potentials"}, "values": {"host_band_gap_eV": 2.59, "stable_charges": [1, -1], "further_charges_may_be_stable": true, "transition_levels": [{"charges": "+1/-1", "above_valence_band_eV": 1.74, "below_conduction_band_eV": 0.85}]}, "ground_state": {"method": "r²SCAN+rVV10", "program": "our DFT code", "energy_above_hull_meV_per_atom": 0, "magnetic_order": "none"}, "notes_on_the_results": {"notes": ["VASP then ran HSE06 on three of the defect's structures and on the perfect cell, with the atoms held. Those are the states that were stable in r²SCAN or might become so, and the hybrid hasn't tested any other charge. The valence-band top is the perfect cell's highest level, moved by r²SCAN's step from its k-point to the true top, and the gap of 2.6 eV is HSE06's by our DFT code.", "As the Fermi level rises through the gap, the defect's charge goes from +1 to −1. (+1/−1) lies 1.74 eV above the valence-band top and 0.85 eV below the conduction-band bottom. It takes more than one electron at once, but there the charge 0 lies 0.05 eV higher, so near that a negative U isn't shown.", "Counting from the valence-band top, the study from r²SCAN+rVV10's energies, in the same gap, has (+1/−1) at 1.63 eV.", "At a charge of +1, it has 2 Ge at 2.32 to 2.44 Å, where S had 2 Ge at 2.24 Å. At a charge of −1, it has 1 Ge at 2.20 Å, where S had 2 Ge at 2.24 Å (of which 1 Ge is now 3.97 Å away), and one Ge atom has moved 1.7 Å away from the defect's site.", "HSE06 often makes so wide a gap too narrow, by a few tenths of an eV or, in the widest, by over 2 eV, so levels may lie further from one edge or both than is given, and one just inside the true gap may be missed."]}, "run_times": {"this_property": ["Our DFT code, r²SCAN single point (24 atoms, 16 k-points): 14 s on 4 vCPUs (AMD EPYC).", "Our DFT code, r²SCAN single point (24 atoms, 72 k-points): 11 s on 16 vCPUs (AMD EPYC).", "Our DFT code, r²SCAN single point with band energies, 3 runs (24 atoms, 16 k-points): from 9 s (bands at 20 k-points) to 19 s (bands at 53 k-points) on 16 vCPUs (AMD EPYC), summing to 42 s.", "Our DFT code, r²SCAN single point with band energies, 2 runs (24 atoms): 21 s (16 k-points, bands at 10 k-points) and 26 s (32 k-points, bands at 4 k-points) on 4 vCPUs (AMD EPYC).", "Our DFT code, HSE06 single point with band energies (24 atoms, 20 k-points, bands at 5 k-points): 3.6 min on 32 vCPUs (AMD EPYC).", "Our DFT code, r²SCAN DFPT Γ-point phonons, permittivity and Born charges with their ground state (24 atoms, 36 k-points, further k-points of its own for the field's response): 3.0 min on 16 vCPUs (AMD EPYC).", "pydefect, finite-size charge corrections, 11 runs: 2 to 3 s each on 4 vCPUs, summing to 26 s.", "Its runs, timed or not, include those on the perfect crystal, and the semilocal search for the defect's structures."]}}